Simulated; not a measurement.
{"material": "amorphous SiO₂/largely crystalline HfO₂ with an oxide layer of 75% Sn and 25% Ca", "family": "dipole layers between amorphous silica and largely crystalline hafnia", "design": {"dopant": "Ca", "codopant": "Sn", "share": 75}, "added_cations_1e14_per_cm2": {"Ca": 1.81, "Sn": 5.44}, "method": "Learned potentials made this structure. NEP89 quenched the two films, and PET-MAD relaxed them, and then, with every mass set to 25 u, melted the middle of the stack at 5000 K, held it at 3200 K for 4.5 ps, cooled it to 1400 K in 9 ps and then to 100 K, and relaxed it. r²SCAN at 500 eV (PAW, Γ point, dipole correction) then relaxed it for up to 12 steps, towards 0.12 eV/Å. Atoms tagged 0 stayed where the potentials put them, and those tagged 2 moved as one body. The undoped stacks' and crystalline oxides' values were calculated beforehand in the DFT code, with the same PAW files. A threshold shift is the vacuum step of a blank, which is the same stack with a layer of HfO₂, less this stack's.", "check_against_measurements": "This method missed its check: for six elements, differences between mean shifts were 0.32 V off, where 0.25 was allowed and predicting no change gives 0.44. That supports a large change's direction, and not its size. The other quantities are unchecked. No measured shift was compared for Ca. No measured shift was compared for Sn.", "limits": "There is no silicon channel, gate metal or fixed charge, and the layer was put at the interface by hand. The potentials have no explicit long-range electrostatics. PET-MAD's energies favour large dipoles more than r²SCAN's do, so it probably exaggerates differences between layers. The slab's free faces can set its gap. The melt's height is fixed by an assumed volume for each oxide, which the added thickness mostly repeats.", "note": "This is one small glass. Its step scatters from glass to glass by 0.6 to 1.2 V, depending on the layer, so only the mean of many is a prediction. A state's shares are as the DFT code divides it among the atoms, and another division would give other shares.", "zero_of_the_shifts": "The blank only adds HfO₂ to HfO₂, which should shift nothing, yet its vacuum step lies 0.26 ± 0.05 V from that of the stack with no layer, for an unknown cause. So the zero of these shifts is unsure by about that much, and those from the blank were mostly more negative than the measured ones. This layer's mean shift is negative from the blank and positive from the stack with no layer, so the calculation doesn't show which way it moves a threshold.", "threshold_shift_of_all_cells_V": {"mean": -0.205, "standard_error": 0.081, "cells": 120, "mean_from_the_stack_with_no_layer": 0.043}, "r2SCAN": {"vacuum_step_hafnia_less_silica_eV": -1.7, "slab_gap_eV": 2.591, "highest_filled_state_shares": {"O": 0.96, "Si": 0.02, "Hf": 0.01, "Sn": 0.01, "Ca": 0.01}, "lowest_empty_state_shares": {"O": 0.59, "Si": 0.02, "Hf": 0.03, "Sn": 0.33, "Ca": 0.02}, "threshold_shift_V": 0.056, "largest_force_left_eV_per_angstrom": 1.405, "dopants": {"Ca": {"effective_coordination_number": 4.5, "oxygen_bond_angstrom": 2.315, "share_of_its_oxygens_on_Si": 0.0, "share_of_its_oxygens_on_Hf": 0.9}, "Sn": {"effective_coordination_number": 4.44, "oxygen_bond_angstrom": 2.002, "share_of_its_oxygens_on_Si": 0.27, "share_of_its_oxygens_on_Hf": 0.59}}, "Si_O_Si_bridges": 45, "oxygens_on_one_Si": 7, "O_O_bonds": 0}, "structure_from_the_learned_potentials": {"cell_angstrom": [10.5, 10.5, 29.0], "elements": "O Si Si O O Si Si O O Si O O Si O O O O O Si O O O O O O O O O Si O O Si O O O Si Si O O O Si O O O Si O O Si O O Si Si Si O Si O O O O Si O O Si Si Si O Si Si O O O O O O Hf O Hf Hf O O O O Hf Hf O Hf O O O O O O Hf Hf O O Hf Hf O O Hf O O Hf Hf O O O O Hf Hf O O Hf O O Hf O O O O O Hf O O Hf O Hf O Hf O O O O Hf O O O Hf O O O O Hf O O Sn O O O O O Sn Ca Sn O O O Sn Ca O Sn O Sn O O", "tags": "0111010000010110100011110101010100000000111101111010001110010101110110011122112221212211122212112211221222211112112111221212121112222212112211211111111111111111111111", "positions_angstrom": [[0.079, 10.281, 7.567], [8.283, 3.622, 11.585], [6.208, 6.163, 10.119], [1.072, 3.855, 9.778], [1.404, 2.57, 7.363], [6.633, 3.713, 8.918], [5.028, 10.358, 6.931], [2.867, 2.865, 5.253], [10.083, 4.404, 7.587], [9.795, 4.608, 5.976], [2.537, 8.238, 8.336], [7.911, 3.578, 9.958], [1.362, 2.436, 5.742], [9.05, 8.582, 11.38], [5.695, 1.04, 10.805], [9.0, 10.304, 5.408], [7.671, 6.875, 10.148], [5.268, 10.115, 8.511], [1.043, 3.939, 8.163], [8.203, 4.44, 5.624], [6.746, 9.302, 10.348], [5.1, 7.32, 10.313], [0.183, 0.023, 12.099], [8.76, 9.048, 8.836], [4.459, 1.349, 6.628], [1.218, 3.041, 15.383], [0.972, 0.906, 5.351], [4.19, 9.467, 11.016], [0.024, 10.211, 5.93], [5.964, 8.348, 12.69], [4.045, 9.175, 6.398], [5.798, 1.903, 12.167], [6.815, 3.069, 7.407], [0.403, 8.743, 5.408], [2.076, 5.134, 7.768], [9.358, 0.05, 8.619], [3.682, 5.298, 7.99], [0.218, 3.483, 5.215], [10.279, 6.094, 5.526], [7.656, 1.917, 5.289], [4.712, 8.069, 11.722], [0.743, 8.897, 10.049], [8.528, 5.067, 12.238], [4.524, 2.938, 12.067], [0.621, 7.326, 6.149], [3.856, 5.183, 9.566], [7.067, 2.876, 12.347], [5.399, 10.136, 10.127], [5.705, 0.926, 13.459], [2.228, 7.192, 5.938], [0.161, 8.969, 11.571], [4.264, 2.882, 6.099], [7.805, 0.562, 6.153], [8.265, 0.832, 7.698], [9.467, 0.996, 11.518], [5.302, 3.188, 9.683], [6.379, 5.326, 8.722], [6.435, 10.212, 6.149], [4.238, 3.925, 7.357], [1.513, 5.033, 10.864], [4.31, 6.599, 7.237], [1.357, 6.429, 10.026], [3.308, 7.849, 6.947], [4.478, 4.151, 10.814], [1.18, 7.704, 9.037], [9.694, 0.911, 9.894], [7.058, 3.302, 5.836], [8.039, 8.428, 10.12], [3.615, 7.25, 12.619], [5.545, 3.432, 5.22], [0.199, 7.421, 7.733], [9.556, 2.58, 11.854], [9.385, 5.535, 18.334], [5.428, 6.423, 15.51], [4.206, 3.74, 22.259], [0.324, 3.743, 23.734], [5.696, 8.914, 19.594], [2.81, 7.2, 17.747], [5.621, 5.495, 21.776], [3.092, 5.49, 21.971], [2.766, 0.239, 23.782], [9.174, 3.748, 16.314], [6.87, 1.989, 23.36], [0.55, 5.47, 19.581], [8.343, 5.49, 21.972], [6.87, 8.988, 23.36], [1.358, 5.644, 17.555], [6.827, 0.096, 19.969], [3.579, 4.551, 14.84], [8.015, 7.238, 23.784], [5.575, 3.743, 23.732], [5.619, 1.993, 21.774], [5.037, 4.022, 16.726], [1.621, 8.988, 23.361], [8.085, 0.338, 11.947], [9.579, 3.743, 20.11], [1.62, 5.489, 23.362], [4.207, 7.24, 22.261], [1.702, 7.154, 19.594], [7.857, 7.008, 16.649], [1.62, 1.989, 23.36], [0.325, 0.243, 23.733], [1.666, 0.448, 19.528], [9.458, 3.74, 22.26], [9.457, 7.242, 22.26], [0.324, 7.244, 23.736], [0.37, 1.994, 21.776], [6.308, 9.578, 15.162], [9.689, 0.287, 20.21], [8.516, 7.437, 18.435], [5.412, 5.577, 19.579], [3.093, 8.989, 21.972], [0.663, 7.85, 12.572], [8.495, 3.674, 18.21], [8.016, 0.239, 23.782], [1.902, 8.991, 17.906], [8.313, 0.341, 18.646], [7.424, 2.322, 19.256], [2.765, 7.237, 23.784], [3.092, 1.992, 21.971], [7.72, 1.211, 16.929], [8.342, 8.99, 21.972], [0.692, 9.074, 19.558], [2.766, 3.739, 23.785], [9.873, 1.923, 18.12], [9.456, 0.241, 22.258], [4.394, 0.158, 19.948], [5.552, 1.913, 19.645], [6.549, 4.534, 18.044], [4.206, 0.241, 22.259], [5.574, 0.244, 23.732], [0.371, 5.494, 21.777], [8.342, 1.991, 21.97], [5.574, 7.243, 23.735], [7.586, 9.372, 13.298], [0.371, 8.993, 21.776], [9.744, 7.318, 20.158], [8.552, 7.776, 13.774], [6.871, 5.489, 23.361], [5.621, 8.993, 21.777], [4.4, 7.278, 20.152], [4.66, 8.518, 17.74], [8.016, 3.739, 23.784], [0.567, 2.086, 19.732], [5.743, 5.134, 11.303], [0.66, 5.069, 12.214], [9.824, 6.384, 13.077], [6.042, 2.97, 15.474], [8.466, 0.452, 14.47], [2.939, 4.528, 11.558], [0.2, 6.1, 14.801], [4.614, 2.328, 17.809], [6.223, 8.047, 16.382], [9.877, 1.627, 15.764], [6.743, 1.136, 15.192], [4.165, 5.574, 17.989], [7.126, 9.124, 18.05], [4.746, 3.736, 20.193], [2.546, 3.197, 13.535], [3.231, 0.215, 17.974], [1.61, 3.743, 19.552], [0.41, 4.715, 16.077], [6.866, 7.069, 19.562], [3.778, 6.502, 14.419], [9.655, 9.164, 18.234], [2.745, 7.397, 15.785]]}, "structure_after_r2SCAN": {"cell_angstrom": [10.5, 10.5, 29.0], "elements": "O Si Si O O Si Si O O Si O O Si O O O O O Si O O O O O O O O O Si O O Si O O O Si Si O O O Si O O O Si O O Si O O Si Si Si O Si O O O O Si O O Si Si Si O Si Si O O O O O O Hf O Hf Hf O O O O Hf Hf O Hf O O O O O O Hf Hf O O Hf Hf O O Hf O O Hf Hf O O O O Hf Hf O O Hf O O Hf O O O O O Hf O O Hf O Hf O Hf O O O O Hf O O O Hf O O O O Hf O O Sn O O O O O Sn Ca Sn O O O Sn Ca O Sn O Sn O O", "tags": "0111010000010110100011110101010100000000111101111010001110010101110110011122112221212211122212112211221222211112112111221212121112222212112211211111111111111111111111", "positions_angstrom": [[0.079, 10.281, 7.567], [8.324, 3.652, 11.543], [6.169, 6.182, 10.103], [1.099, 3.856, 9.778], [1.404, 2.57, 7.363], [6.644, 3.744, 8.894], [5.028, 10.358, 6.931], [2.867, 2.865, 5.253], [10.083, 4.404, 7.587], [9.795, 4.608, 5.976], [2.537, 8.238, 8.336], [7.944, 3.658, 9.927], [1.362, 2.436, 5.742], [9.028, 8.569, 11.417], [5.797, 1.068, 10.762], [9.0, 10.304, 5.408], [7.643, 6.876, 10.158], [5.268, 10.115, 8.511], [1.043, 3.939, 8.163], [8.203, 4.44, 5.624], [6.707, 9.263, 10.46], [5.048, 7.334, 10.249], [0.21, 0.044, 12.077], [8.73, 9.068, 8.88], [4.459, 1.349, 6.628], [1.236, 3.214, 14.953], [0.972, 0.906, 5.351], [4.184, 9.544, 10.98], [0.024, 10.211, 5.93], [5.806, 8.29, 12.761], [4.045, 9.175, 6.398], [5.863, 1.917, 12.143], [6.815, 3.069, 7.407], [0.403, 8.743, 5.408], [2.076, 5.134, 7.768], [9.358, 0.05, 8.619], [3.682, 5.298, 7.99], [0.218, 3.483, 5.215], [10.279, 6.094, 5.526], [7.656, 1.917, 5.289], [4.635, 8.113, 11.635], [0.712, 8.894, 10.056], [8.595, 5.105, 12.209], [4.576, 2.899, 12.041], [0.621, 7.326, 6.149], [3.721, 5.088, 9.612], [7.129, 2.909, 12.322], [5.415, 10.184, 10.112], [5.918, 0.842, 13.384], [2.228, 7.192, 5.938], [0.15, 8.991, 11.575], [4.264, 2.882, 6.099], [7.805, 0.562, 6.153], [8.265, 0.832, 7.698], [9.527, 1.043, 11.461], [5.339, 3.205, 9.668], [6.321, 5.352, 8.705], [6.435, 10.212, 6.149], [4.238, 3.925, 7.357], [1.641, 5.059, 10.738], [4.31, 6.599, 7.237], [1.356, 6.471, 10.02], [3.308, 7.849, 6.947], [4.521, 4.085, 10.854], [1.17, 7.735, 9.013], [9.781, 0.944, 9.851], [7.058, 3.302, 5.836], [8.013, 8.427, 10.144], [3.493, 7.323, 12.498], [5.545, 3.432, 5.22], [0.199, 7.421, 7.733], [9.622, 2.632, 11.803], [9.822, 5.344, 18.067], [5.792, 6.453, 15.333], [4.514, 3.556, 22.182], [0.632, 3.558, 23.656], [6.019, 8.73, 19.53], [3.185, 7.08, 17.661], [5.929, 5.31, 21.699], [3.4, 5.305, 21.894], [3.074, 0.054, 23.704], [9.35, 3.582, 16.215], [7.177, 1.804, 23.282], [0.919, 5.315, 19.516], [8.651, 5.306, 21.894], [7.178, 8.804, 23.282], [1.745, 5.521, 17.396], [7.171, -0.113, 19.894], [3.539, 4.936, 14.496], [8.323, 7.054, 23.706], [5.883, 3.558, 23.654], [5.926, 1.808, 21.696], [5.348, 3.747, 16.887], [1.929, 8.803, 23.283], [8.136, 0.387, 11.828], [9.877, 3.621, 19.988], [1.928, 5.304, 23.284], [4.515, 7.056, 22.183], [2.038, 6.98, 19.51], [8.229, 6.844, 16.549], [1.928, 1.805, 23.282], [0.632, 0.058, 23.655], [1.998, 0.301, 19.424], [9.765, 3.555, 22.182], [9.764, 7.057, 22.182], [0.632, 7.06, 23.658], [0.678, 1.809, 21.698], [6.41, 9.568, 15.155], [10.014, 0.126, 20.11], [8.846, 7.269, 18.366], [5.737, 5.416, 19.557], [3.401, 8.804, 21.894], [0.617, 7.873, 12.608], [8.816, 3.393, 18.185], [8.324, 0.054, 23.704], [2.231, 8.831, 17.873], [8.633, 0.159, 18.549], [7.773, 2.101, 19.251], [3.073, 7.052, 23.706], [3.4, 1.807, 21.893], [7.99, 1.164, 16.875], [8.65, 8.806, 21.894], [1.027, 8.914, 19.489], [3.074, 3.554, 23.707], [10.212, 1.747, 17.995], [9.764, 0.056, 22.181], [4.721, -0.042, 19.885], [5.896, 1.684, 19.628], [6.897, 4.3, 18.049], [4.513, 0.056, 22.181], [5.882, 0.06, 23.655], [0.679, 5.31, 21.699], [8.65, 1.806, 21.892], [5.882, 7.059, 23.657], [7.533, 9.472, 13.152], [0.678, 8.809, 21.698], [10.046, 7.057, 20.05], [8.431, 7.824, 13.792], [7.179, 5.304, 23.283], [5.929, 8.808, 21.699], [4.706, 7.097, 20.056], [5.026, 8.365, 17.69], [8.324, 3.554, 23.706], [0.89, 1.898, 19.645], [5.722, 5.168, 11.299], [0.73, 5.124, 12.13], [9.725, 6.501, 13.061], [6.179, 2.918, 15.359], [8.562, 0.369, 14.363], [2.941, 4.516, 11.651], [0.284, 5.858, 14.597], [4.961, 2.039, 17.776], [6.62, 7.96, 16.28], [10.037, 1.523, 15.554], [6.897, 1.092, 15.182], [4.544, 5.42, 17.886], [7.481, 8.948, 17.96], [5.062, 3.544, 20.091], [1.951, 4.42, 13.548], [3.603, 0.008, 17.884], [1.916, 3.572, 19.438], [0.39, 4.806, 16.181], [7.192, 6.882, 19.462], [4.201, 6.816, 14.274], [9.987, 8.975, 18.166], [3.116, 7.52, 15.722]]}, "run_times": ["melt and quench of 2 cells with the learned potential PET-MAD, 64 runs (166 atoms): 2,030 to 5,473 s each on 4 vCPUs (AMD EPYC, Intel Xeon).", "r²SCAN relaxation, 126 runs (166 atoms): 122 to 878 s each on 16 vCPUs (AMD EPYC, Intel Xeon).", "HSE06 single point, 4 runs (166 atoms): 543 to 712 s each on 16 vCPUs (AMD EPYC, Intel Xeon)."]}